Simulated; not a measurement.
{"material": "GaN/In₀.₁₂₅Al₀.₈₇₅N on GaN(10−10)", "family": "junctions of wurtzite nitrides and oxides", "design": {"substrate": "GaN", "face": "10-10", "first": "GaN", "second": "In0.125Al0.875N"}, "junction": "GaN/In₀.₁₂₅Al₀.₈₇₅N on GaN(10−10)", "substrate": "GaN", "face": "10-10", "method": "VASP. Each layer is strained to the substrate's lattice and relaxed in r²SCAN+rVV10. Its band edges are HSE06's, plus the shift that spin–orbit coupling gives the valence edge in r²SCAN. A superlattice of the two, relaxed in r²SCAN, lines them up. An alloy's conduction edge is the centre of its lowest unfolded valley.", "check_against_measurements": {"summary": "Against ten measured wurtzite junctions, all with GaN or ZnO as one side, changes in the barrier for holes were worse than predicting none. That comes from ScAlN on GaN, which missed a second-hand value (Jin et al., 2020, as quoted by Lonergan et al., 2026) by 0.79 eV. Our DFT code gives the same barrier within 0.01, and the cause is unchecked. Scandium was left out of these rules after that was seen. The other nine missed by 0.07 on average, where their measured barriers average only 0.11 and none is over 0.25, so they miss the bar too. Of four barriers for electrons, two came out at about half the measured value, and one at over twice it. Larger barriers are unchecked, and the gaps weren't scored.", "properties": {"barrier for electrons": {"bar": "missed, with only four measured junctions against the six needed, which were 0.18 eV off on barriers that average 0.33", "least_change_taken_as_resolved": "0.35 eV"}, "barrier for holes": {"bar": "missed, with an error in a change of 0.25 eV, or 0.09 without one junction with scandium, where predicting no change has 0.17 and the bar is half of that", "least_change_taken_as_resolved": "0.35 eV"}}, "failed": {"barrier for holes, counting one junction with scandium, which was then left out of the family": "an error in a change of 0.25 eV, against a bar of 0.09 and 0.17 for predicting no change"}}, "limits": "The atoms are at rest and the interfaces abrupt. Each layer is taken as coherent and uniform, whether or not it could be grown so. This method's gaps are mostly too small, by up to about 0.3 eV in cubic III–V compounds, 0.5 in cubic II–VI ones and 0.9 in ZnO, so it can close a narrow gap that is really open. An alloy's small cell can split its top valence bands without any strain, which lifts its valence edge. The small cell also mixes the valleys, so the conduction edge can lie 0.3 eV above the cell's lowest level, and is then uncertain by about 0.1.", "definition": "A barrier is the step in energy that a carrier meets in passing from the first layer into the second, as the mean of the superlattice's two interfaces. For electrons it is the second layer's conduction edge less the first's, and for holes the first layer's valence edge less the second's.", "barriers_eV": {"HSE06": {"electrons": 0.519, "holes": 0.395}, "HSE06 with spin–orbit coupling": {"electrons": 0.519, "holes": 0.397}}, "alignment_as_calculated": "of type I, with both carriers in the first layer", "first_layer": {"material": "GaN", "cell": "four atoms", "unstrained_a_by_Vegards_law_A": 3.182, "mean_strain_in_plane_percent": 0.0, "strain_along_growth_axis_percent": -0.0, "mean_tensile_stress_in_plane_GPa": 0.0, "mean_bond_lengths_A": {"Ga–N": 1.947}, "band_gap_eV": {"HSE06": 3.224, "HSE06 with spin–orbit coupling": 3.222}, "HSE06_valleys_above_conduction_edge_eV": {"Γ": [-0.0], "U": [2.18, 2.18, 2.18], "K": [3.11], "M": [3.15, 3.15, 3.15]}, "r2SCAN_splitting_of_top_two_valence_bands_eV": 0.004, "structure_before_relaxing": {"cell_A": [[5.181, 0.0, 0.0], [0.0, 3.182, 0.0], [0.0, -1.591, 2.756]], "symbols": ["Ga", "N", "Ga", "N"], "positions_A": [[1.295, 0.0, 1.837], [3.238, 0.0, 1.837], [3.886, 1.591, 0.919], [0.648, 1.591, 0.919]]}, "structure_after_relaxing": {"cell_A": [[5.181, 0.0, 0.0], [0.0, 3.182, 0.0], [0.0, -1.591, 2.756]], "symbols": ["Ga", "N", "Ga", "N"], "positions_A": [[1.291, 0.0, 1.837], [3.243, 0.0, 1.837], [3.881, 1.591, 0.919], [0.652, 1.591, 0.919]]}}, "second_layer": {"material": "In0.125Al0.875N", "cell": "one special quasirandom structure of 32 atoms", "unstrained_a_by_Vegards_law_A": 3.157, "mean_strain_in_plane_percent": 1.56, "strain_along_growth_axis_percent": -0.93, "mean_tensile_stress_in_plane_GPa": 5.9, "mean_bond_lengths_A": {"Al–N": 1.915, "In–N": 2.104}, "band_gap_eV": {"HSE06": 4.138, "HSE06 with spin–orbit coupling": 4.139}, "HSE06_valleys_above_conduction_edge_eV": {"Γ": [0.0], "U": [1.44, 1.43, 1.44], "K": [1.73], "M": [2.34, 2.3, 2.34]}, "r2SCAN_splitting_of_top_two_valence_bands_by_strain_and_the_cells_low_symmetry_eV": 0.182, "structure_before_relaxing": {"cell_A": [[10.362, 0.0, 0.0], [0.0, 6.364, 0.0], [0.0, -3.182, 5.418]], "symbols": ["In", "N", "Al", "N", "Al", "N", "In", "N", "Al", "N", "Al", "N", "Al", "N", "Al", "N", "Al", "N", "Al", "N", "Al", "N", "Al", "N", "Al", "N", "Al", "N", "Al", "N", "Al", "N"], "positions_A": [[1.295, 0.0, 1.806], [3.238, 0.0, 1.806], [3.886, 1.591, 0.903], [0.648, 1.591, 0.903], [1.295, -1.591, 4.515], [3.238, -1.591, 4.515], [3.886, 0.0, 3.612], [0.648, 0.0, 3.612], [1.295, 3.182, 1.806], [3.238, 3.182, 1.806], [3.886, 4.773, 0.903], [0.648, 4.773, 0.903], [1.295, 1.591, 4.515], [3.238, 1.591, 4.515], [3.886, 3.182, 3.612], [0.648, 3.182, 3.612], [6.476, 0.0, 1.806], [8.419, 0.0, 1.806], [9.067, 1.591, 0.903], [5.829, 1.591, 0.903], [6.476, -1.591, 4.515], [8.419, -1.591, 4.515], [9.067, 0.0, 3.612], [5.829, 0.0, 3.612], [6.476, 3.182, 1.806], [8.419, 3.182, 1.806], [9.067, 4.773, 0.903], [5.829, 4.773, 0.903], [6.476, 1.591, 4.515], [8.419, 1.591, 4.515], [9.067, 3.182, 3.612], [5.829, 3.182, 3.612]]}, "structure_after_relaxing": {"cell_A": [[10.362, 0.0, 0.0], [0.0, 6.364, 0.0], [0.0, -3.182, 5.417]], "symbols": ["In", "N", "Al", "N", "Al", "N", "In", "N", "Al", "N", "Al", "N", "Al", "N", "Al", "N", "Al", "N", "Al", "N", "Al", "N", "Al", "N", "Al", "N", "Al", "N", "Al", "N", "Al", "N"], "positions_A": [[1.288, -0.0, 1.783], [3.412, -0.0, 1.668], [3.922, 1.598, 0.891], [0.554, 1.726, 0.853], [1.225, -1.593, 4.529], [3.148, -1.713, 4.589], [3.957, 0.0, 3.671], [0.573, 0.0, 3.757], [1.268, 3.182, 1.794], [3.249, 3.182, 1.794], [3.922, 4.766, 0.891], [0.554, 4.638, 0.853], [1.225, 1.593, 4.529], [3.148, 1.713, 4.589], [3.845, 3.182, 3.632], [0.631, 3.182, 3.611], [6.521, -0.0, 1.772], [8.455, -0.0, 1.781], [9.025, 1.614, 0.899], [5.865, 1.6, 0.891], [6.53, -1.615, 4.51], [8.435, -1.614, 4.504], [9.013, 0.0, 3.629], [6.09, -0.0, 3.618], [6.464, 3.182, 1.805], [8.384, 3.182, 1.808], [9.025, 4.75, 0.899], [5.865, 4.764, 0.891], [6.53, 1.615, 4.51], [8.435, 1.614, 4.504], [9.06, 3.182, 3.604], [5.813, 3.182, 3.621]]}}, "superlattice_before_relaxing": {"cell_A": [[10.362, 0.0, 0.0], [0.0, 6.364, 0.0], [0.0, 0.0, 21.857]], "symbols": ["Ga", "N", "Ga", "N", "Ga", "N", "Ga", "N", "Ga", "N", "Ga", "N", "Ga", "N", "Ga", "N", "Ga", "N", "Ga", "N", "Ga", "N", "Ga", "N", "Ga", "N", "Ga", "N", "Ga", "N", "Ga", "N", "Ga", "N", "Ga", "N", "Ga", "N", "Ga", "N", "Ga", "N", "Ga", "N", "Ga", "N", "Ga", "N", "Ga", "N", "Ga", "N", "Ga", "N", "Ga", "N", "Ga", "N", "Ga", "N", "Ga", "N", "Ga", "N", "In", "N", "Al", "N", "Al", "N", "In", "N", "Al", "N", "Al", "N", "Al", "N", "Al", "N", "Al", "N", "Al", "N", "Al", "N", "Al", "N", "Al", "N", "Al", "N", "Al", "N", "Al", "N", "In", "N", "Al", "N", "Al", "N", "In", "N", "Al", "N", "Al", "N", "Al", "N", "Al", "N", "Al", "N", "Al", "N", "Al", "N", "Al", "N", "Al", "N", "Al", "N", "Al", "N", "Al", "N"], "positions_A": [[1.291, 0.0, 1.837], [3.243, -0.0, 1.837], [3.881, 1.591, 0.919], [0.652, 1.591, 0.919], [1.291, 4.773, 4.593], [3.243, 4.773, 4.593], [3.881, 6.364, 3.674], [0.652, 0.0, 3.674], [1.291, 3.182, 7.348], [3.243, 3.182, 7.348], [3.881, 4.773, 6.43], [0.652, 4.773, 6.43], [1.291, 1.591, 10.104], [3.243, 1.591, 10.104], [3.881, 3.182, 9.185], [0.652, 3.182, 9.186], [1.291, 3.182, 1.837], [3.243, 3.182, 1.837], [3.881, 4.773, 0.919], [0.652, 4.773, 0.919], [1.291, 1.591, 4.593], [3.243, 1.591, 4.593], [3.881, 3.182, 3.674], [0.652, 3.182, 3.674], [1.291, 0.0, 7.348], [3.243, -0.0, 7.348], [3.881, 1.591, 6.43], [0.652, 1.591, 6.43], [1.291, 4.773, 10.104], [3.243, 4.773, 10.104], [3.881, 6.364, 9.185], [0.652, -0.0, 9.186], [6.472, 0.0, 1.837], [8.424, -0.0, 1.837], [9.062, 1.591, 0.919], [5.833, 1.591, 0.919], [6.472, 4.773, 4.593], [8.424, 4.773, 4.593], [9.062, 6.364, 3.674], [5.833, 0.0, 3.674], [6.472, 3.182, 7.348], [8.424, 3.182, 7.348], [9.062, 4.773, 6.43], [5.833, 4.773, 6.43], [6.472, 1.591, 10.104], [8.424, 1.591, 10.104], [9.062, 3.182, 9.185], [5.833, 3.182, 9.186], [6.472, 3.182, 1.837], [8.424, 3.182, 1.837], [9.062, 4.773, 0.919], [5.833, 4.773, 0.919], [6.472, 1.591, 4.593], [8.424, 1.591, 4.593], [9.062, 3.182, 3.674], [5.833, 3.182, 3.674], [6.472, 0.0, 7.348], [8.424, -0.0, 7.348], [9.062, 1.591, 6.43], [5.833, 1.591, 6.43], [6.472, 4.773, 10.104], [8.424, 4.773, 10.104], [9.062, 6.364, 9.185], [5.833, -0.0, 9.186], [1.288, -0.0, 12.806], [3.412, -0.0, 12.69], [3.922, 1.598, 11.913], [0.554, 1.726, 11.876], [1.225, 4.771, 15.552], [3.148, 4.651, 15.612], [3.957, -0.0, 14.694], [0.573, -0.0, 14.779], [1.268, 3.182, 12.817], [3.249, 3.182, 12.816], [3.922, 4.766, 11.913], [0.554, 4.638, 11.876], [1.225, 1.593, 15.552], [3.148, 1.713, 15.612], [3.845, 3.182, 14.654], [0.631, 3.182, 14.634], [6.521, -0.0, 12.795], [8.455, -0.0, 12.804], [9.025, 1.614, 11.921], [5.865, 1.6, 11.913], [6.53, 4.749, 15.532], [8.435, 4.75, 15.527], [9.013, -0.0, 14.651], [6.09, -0.0, 14.64], [6.464, 3.182, 12.827], [8.384, 3.182, 12.831], [9.025, 4.75, 11.921], [5.865, 4.764, 11.913], [6.53, 1.615, 15.532], [8.435, 1.614, 15.527], [9.06, 3.182, 14.627], [5.813, 3.182, 14.643], [1.288, 3.182, 18.223], [3.412, 3.182, 18.108], [3.922, 4.78, 17.33], [0.554, 4.908, 17.293], [1.225, 1.589, 20.969], [3.148, 1.469, 21.029], [3.957, 3.182, 20.111], [0.573, 3.182, 20.197], [1.268, 0.0, 18.234], [3.249, -0.0, 18.234], [3.922, 1.584, 17.33], [0.554, 1.456, 17.293], [1.225, 4.775, 20.969], [3.148, 4.895, 21.029], [3.845, 0.0, 20.072], [0.631, -0.0, 20.051], [6.521, 3.182, 18.212], [8.455, 3.182, 18.221], [9.025, 4.796, 17.339], [5.865, 4.782, 17.331], [6.53, 1.567, 20.95], [8.435, 1.568, 20.944], [9.013, 3.182, 20.069], [6.09, 3.182, 20.058], [6.464, -0.0, 18.245], [8.384, -0.0, 18.248], [9.025, 1.568, 17.339], [5.865, 1.582, 17.331], [6.53, 4.797, 20.95], [8.435, 4.796, 20.944], [9.06, 0.0, 20.044], [5.813, -0.0, 20.061]]}, "superlattice_after_relaxing": {"cell_A": [[10.362, 0.0, 0.0], [0.0, 6.364, 0.0], [0.0, 0.0, 21.857]], "symbols": ["Ga", "N", "Ga", "N", "Ga", "N", "Ga", "N", "Ga", "N", "Ga", "N", "Ga", "N", "Ga", "N", "Ga", "N", "Ga", "N", "Ga", "N", "Ga", "N", "Ga", "N", "Ga", "N", "Ga", "N", "Ga", "N", "Ga", "N", "Ga", "N", "Ga", "N", "Ga", "N", "Ga", "N", "Ga", "N", "Ga", "N", "Ga", "N", "Ga", "N", "Ga", "N", "Ga", "N", "Ga", "N", "Ga", "N", "Ga", "N", "Ga", "N", "Ga", "N", "In", "N", "Al", "N", "Al", "N", "In", "N", "Al", "N", "Al", "N", "Al", "N", "Al", "N", "Al", "N", "Al", "N", "Al", "N", "Al", "N", "Al", "N", "Al", "N", "Al", "N", "Al", "N", "In", "N", "Al", "N", "Al", "N", "In", "N", "Al", "N", "Al", "N", "Al", "N", "Al", "N", "Al", "N", "Al", "N", "Al", "N", "Al", "N", "Al", "N", "Al", "N", "Al", "N", "Al", "N"], "positions_A": [[1.291, 0.0, 1.86], [3.246, 0.0, 1.89], [3.874, 1.56, 0.934], [0.654, 1.571, 0.921], [1.291, 4.773, 4.588], [3.246, 4.768, 4.602], [3.889, 6.364, 3.703], [0.648, -0.0, 3.684], [1.295, 3.182, 7.319], [3.248, 3.182, 7.343], [3.887, 4.774, 6.436], [0.654, 4.778, 6.422], [1.292, 1.624, 10.084], [3.264, 1.612, 10.13], [3.887, 3.182, 9.173], [0.653, 3.182, 9.132], [1.287, 3.182, 1.821], [3.25, 3.182, 1.824], [3.874, 4.804, 0.934], [0.654, 4.793, 0.921], [1.291, 1.591, 4.588], [3.246, 1.596, 4.602], [3.882, 3.182, 3.67], [0.656, 3.182, 3.664], [1.293, -0.0, 7.351], [3.249, 0.0, 7.363], [3.887, 1.59, 6.436], [0.654, 1.586, 6.422], [1.292, 4.74, 10.084], [3.264, 4.752, 10.13], [3.878, 6.364, 9.21], [0.667, -0.0, 9.199], [6.466, 0.0, 1.809], [8.418, 0.0, 1.834], [9.062, 1.583, 0.904], [5.845, 1.587, 0.843], [6.475, 4.771, 4.58], [8.426, 4.77, 4.591], [9.059, 6.364, 3.673], [5.839, -0.0, 3.656], [6.477, 3.182, 7.347], [8.426, 3.182, 7.354], [9.063, 4.774, 6.434], [5.84, 4.775, 6.425], [6.479, 1.595, 10.122], [8.432, 1.596, 10.145], [9.062, 3.182, 9.195], [5.842, 3.182, 9.189], [6.465, 3.182, 1.795], [8.423, 3.182, 1.816], [9.063, 4.781, 0.904], [5.845, 4.777, 0.843], [6.475, 1.593, 4.58], [8.426, 1.594, 4.591], [9.063, 3.182, 3.662], [5.837, 3.182, 3.646], [6.476, -0.0, 7.357], [8.43, 0.0, 7.367], [9.063, 1.59, 6.434], [5.84, 1.589, 6.425], [6.479, 4.769, 10.122], [8.432, 4.768, 10.145], [9.066, 6.364, 9.214], [5.837, -0.0, 9.202], [1.267, -0.0, 12.783], [3.387, -0.0, 12.614], [3.93, 1.627, 11.896], [0.55, 1.747, 11.874], [1.228, 4.769, 15.558], [3.151, 4.658, 15.601], [3.938, 0.0, 14.641], [0.579, 0.0, 14.778], [1.276, 3.182, 12.829], [3.244, 3.182, 12.824], [3.93, 4.737, 11.896], [0.55, 4.616, 11.874], [1.228, 1.595, 15.558], [3.151, 1.706, 15.601], [3.846, 3.182, 14.657], [0.63, 3.182, 14.64], [6.528, -0.0, 12.82], [8.463, -0.0, 12.811], [9.024, 1.624, 11.937], [5.85, 1.602, 11.989], [6.524, 4.752, 15.543], [8.432, 4.752, 15.531], [9.017, -0.0, 14.659], [6.077, 0.0, 14.656], [6.468, 3.182, 12.867], [8.384, 3.182, 12.852], [9.024, 4.739, 11.937], [5.85, 4.762, 11.989], [6.524, 1.612, 15.543], [8.432, 1.612, 15.531], [9.059, 3.182, 14.639], [5.812, 3.182, 14.668], [1.278, 3.182, 18.27], [3.402, 3.182, 18.112], [3.916, 4.779, 17.325], [0.557, 4.9, 17.303], [1.23, 1.554, 20.994], [3.131, 1.449, 20.997], [3.95, 3.182, 20.128], [0.568, 3.182, 20.272], [1.268, -0.0, 18.234], [3.246, -0.0, 18.221], [3.916, 1.585, 17.325], [0.557, 1.464, 17.303], [1.23, 4.81, 20.994], [3.131, 4.915, 20.997], [3.852, 0.0, 20.047], [0.619, 0.0, 20.043], [6.516, 3.182, 18.211], [8.458, 3.182, 18.221], [9.026, 4.795, 17.337], [5.86, 4.78, 17.335], [6.522, 1.561, 20.926], [8.424, 1.562, 20.902], [9.012, 3.182, 20.069], [6.082, 3.182, 20.052], [6.462, 0.0, 18.234], [8.381, -0.0, 18.233], [9.026, 1.569, 17.337], [5.86, 1.584, 17.335], [6.522, 4.803, 20.926], [8.424, 4.802, 20.902], [9.058, -0.0, 20.018], [5.81, 0.0, 20.042]]}, "run_times": ["r²SCAN+rVV10 relaxation of a strained layer in VASP, 2 runs (4 to 32 atoms): 87 to 1,158 s each on 16 vCPUs (AMD EPYC, Intel Xeon).", "r²SCAN and HSE06 levels of a strained layer in VASP, 2 runs (4 to 32 atoms): 257 to 1,119 s each on 16 vCPUs (AMD EPYC).", "r²SCAN levels of a strained layer, without and with spin–orbit coupling, in VASP, 2 runs (4 to 32 atoms): 47 to 563 s each on 16 vCPUs (AMD EPYC).", "r²SCAN relaxation of the superlattice in VASP (128 atoms): 1,964 s on 60 vCPUs (AMD EPYC)."]}